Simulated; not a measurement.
{"formula": "MgZn2Ti3O8", "space_group": "C2/m", "property": "relaxed structure and formation energy", "method": {"name": "r²SCAN+U (U = 1.4 eV on Ti)", "program": "dft", "known_error": "On oxides and halides with a U in our tests, it missed measured formation enthalpies by 0.03 eV per atom and volumes by 1% on average. Its competing phases and elements may have used one too. Put on one zero, their energies agreed within 0.13 meV per atom in nine of ten, but about one magnetic run in fifty ended in another state."}, "notes": ["A learned potential took the relaxation's first steps, and DFT finished it. No distortion of lower symmetry was looked for, except any that an order of spins or orbitals brings, so the crystal may be unstable against one.", "The hull is built from a list of measured and predicted phases of these elements, in the same method. Most of those were relaxed by a learned potential and then loosely by DFT, which in a few left the potential's cell as it was.", "The energies of the metals with a U, and of O₂, F₂ and Cl₂, each have a shift that is fitted to measured formation enthalpies.", "A label such as Ti1 counts that element's sites, in the structure's order.", "The formation energy is relative to hcp Mg, hcp Zn, Ti's fitted energy and O₂'s fitted energy.", "Its gap is called direct or indirect in the zone of the magnetic cell, which is twice as large as the crystal's primitive cell and folds its bands.", "In our tests on six oxides and oxyhalides of Ti or V with one d electron, the gap in r²SCAN with a U was 0.1 to 0.7 eV too narrow in three, but about 0.8 too wide in the three whose measured gaps are only 0.1 to 0.2 eV.", "r²SCAN+U can choose the wrong magnetic order, or give one to a crystal that really has none.", "A U can give moments to a compound with one d electron that really has none, as it does the metal SrVO₃, and VO₂, whose ions really pair.", "With a U, an order of the d orbitals can distort a crystal far more than it really does."], "caution": "Some of these results are doubtful; see the notes after them.", "values": {"formation_energy_eV_per_atom": -2.794, "energy_above_hull_meV_per_atom": 32, "band_gap_eV": 0.77, "gap_is_direct": false, "least_direct_gap_eV": 0.95, "density_g_per_cm3": 4.66, "volume_Å3_per_atom": 10.87, "magnetic_order": "antiferromagnetic", "kind_of_order_is_decided_in_this_method": true, "net_moment_μB_per_formula_unit": 0.0, "dimensions_of_bonding": 3, "is_polar": false, "nearest_neighbours_Å": {"Zn–O": 1.97, "Ti–O": 1.98, "Mg–O": 2.07}, "neighbours": {"Mg": "6 O (4 at 2.07 and 2 at 2.09 Å) [MgO₆ octahedron, angles 83 to 97°]", "Zn": "4 O (2 at 1.97 and 2 at 1.99 Å) [ZnO₄ tetrahedron]", "Ti1": "6 O (4 at 1.98 and 2 at 2.02 Å) [TiO₆ octahedron]", "Ti2": "6 O (2 at 1.99, 2 at 2.07 and 2 at 2.08 Å) [TiO₆ octahedron, angles 84 to 96°]", "O1": "1 Zn at 1.99 Å and 3 Ti (1 at 2.02 and 2 at 2.08 Å)", "O2 and O3": "1 Zn at 1.97 to 1.99 Å, 2 Ti at 1.98 to 2.07 Å and 1 Mg at 2.07 to 2.09 Å"}, "shortest_distances_of_other_pairs_Å": {"Ti–Ti": 2.98, "Mg–Ti": 2.98, "Zn–Ti": 3.47, "Mg–Zn": 3.51, "Zn–Zn": 3.61}, "lowest_mixture_of_other_formulas": [{"formula": "Zn2Ti3O8", "space_group": "P4_332", "share_of_atoms": 0.464, "formation_energy_eV_per_atom": -2.825, "structure_is_from": "the Materials Project"}, {"formula": "MgTi2O5", "space_group": "Cmcm", "share_of_atoms": 0.286, "formation_energy_eV_per_atom": -3.271, "structure_is_from": "the Materials Project"}, {"formula": "MgTiO3", "space_group": "R-3", "share_of_atoms": 0.179, "formation_energy_eV_per_atom": -3.251, "structure_is_from": "the Materials Project"}, {"formula": "Zn", "share_of_atoms": 0.071}], "energy_above_that_mixture_meV_per_atom": 32}, "structure": {"cell": {"a": 10.315, "b": 6.004, "c": 5.97, "beta": 124.6}, "sites": [["Mg", "2a", 0, 0, 0], ["Zn", "4i", 0.3775, 0, 0.1325], ["Ti", "2c", 0, 0, 0.5], ["Ti", "4f", 0.25, 0.25, 0.5], ["O", "4i", 0.2374, 0, 0.7284], ["O", "4i", 0.2444, 0, 0.2756], ["O", "8j", 0.0066, 0.2275, 0.2668]], "relaxed_in": "r²SCAN+U (U = 1.4 eV on Ti)", "before_relaxation": {"source": "a calculated one from the Materials Project", "space_group": "R-3m", "cell": {"a": 5.974, "c": 15.059}, "sites": [["Mg", "3a", 0, 0, 0], ["Zn", "6c", 0, 0, 0.3765], ["Ti", "9d", 0.5, 0, 0.5], ["O", "6c", 0, 0, 0.2427], ["O", "18h", 0.1538, 0.8462, 0.0902]]}}, "notes_on_the_results": {"notes": ["The crystal's relaxation began in space group R-3m with 14 atoms in the primitive cell, and didn't keep that symmetry.", "Through its 6 O, Mg shares edges with 6 Ti, and corners with 6 Zn. Through its 4 O, Zn shares corners with 3 Mg and 9 Ti. Through its 6 O, each Ti shares edges with 2 Mg and 4 Ti, and corners with 6 Zn.", "Learned potentials relaxed some other structures of this formula and put them higher, and DFT didn't calculate them, so one may still be lower.", "Occupations of the d shells' natural orbitals, out of 1 for each spin, with U = 1.4 eV on Ti: Ti1, 0.30, 0.28, 0.19, 0.18, 0.15 in both spins; Ti2, majority 0.88, 0.26, 0.21, 0.13, 0.12 and minority 0.23, 0.21, 0.11, 0.10, 0.08.", "The electrons with a U may settle in several states, and this is the lowest that a search found in this cell. The orbitals with a U have less symmetry than the starting structure, and the atoms were free to follow."]}, "run_times": {"relaxation_and_ground_state": ["The learned potential PET-MAD, first guess at the structure, which DFT may not use (14 atoms): 13 s on 4 vCPUs (AMD EPYC).", "r²SCAN+U single point, 2 runs (14 atoms, 4×4×4 k-mesh, spin-polarised): 23 s to 4.4 min each on 4 vCPUs (AMD EPYC).", "r²SCAN+U search for the lowest filling of the orbitals, 3 runs (spin-polarised, light settings): from 26 s (28 atoms, 8 k-points) to 2.2 min (14 atoms, 16 k-points) on 4 vCPUs (AMD EPYC), summing to 4.1 min.", "r²SCAN+U single point, 9 runs: from 10 s (14 atoms, 5×5×5 k-mesh, light settings) to 23 s (14 atoms, 128 k-points, spin-polarised, light settings) on 4 vCPUs (AMD EPYC), summing to 2.6 min.", "r²SCAN+U single point, 11 runs (spin-polarised): from 12 s (14 atoms, 5×5×5 k-mesh, light settings) to 34 s (28 atoms, 126 k-points) on 16 vCPUs (AMD EPYC), summing to 3.4 min.", "r²SCAN+U relaxation, 3 runs (spin-polarised): from 35 s (14 atoms, 280 k-points, 7 steps) to 92 s (28 atoms, 126 k-points, 8 steps) on 16 vCPUs (AMD EPYC), summing to 2.9 min.", "r²SCAN+U single point with band energies, 2 runs (28 atoms, 126 k-points, spin-polarised): 38 s (bands at 35 k-points) and 48 s (bands at 149 k-points) on 16 vCPUs (AMD EPYC).", "Together these used 2.8 vCPU-hours."]}}